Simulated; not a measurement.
{"formula": "SnO2", "space_group": "P4_2/mnm", "property": "point defect", "of": {"defect": "Sr on Sn's site"}, "method": {"name": "r²SCAN supercell at one k-point, searched from several starting structures in PBEsol, corrected for its size, and set against HSE06's band edges", "program": "VASP 6.6.1, with our DFT code for the band edges and the permittivity, and pydefect 0.10.1 for the correction", "known_error": "This sort of defect wasn't checked systematically, but donors' levels deeper than 0.1 eV were 0.4 eV from measured ones on average, and anion vacancies' 0.6 eV; formation energies were 0.5 eV off for Schottky and Frenkel pairs, nearly all in halides, and a like calculation of neutral oxygen vacancies was 0.8 eV off."}, "notes": ["Charges from +2 to −2 were calculated, in a supercell of 72 atoms whose images lie 9.5 Å apart. There, at one mean-value k-point, away from Γ, VASP relaxed 21 defect structures with PBEsol, and then, with r²SCAN, the best at each charge that the defect held. A relaxation stops, often at its first step in the second functional, once it is predicted to gain under 4 meV more in the first or 8 meV in the second, and that gain is counted. One that runs out of steps may have up to 50 meV left. The size correction (after Kumagai and Oba) uses a static permittivity of 9.6 to 11.9 by axis.", "This Sr has no valence electron left to give once the defect's charge is −2, so at 0 the further holes are on the host's atoms. Only the nearest neighbours are listed, so longer bonds may be left out.", "The remaining notes are on the crystal's structure and ground state.", "The gap of an oxide of Zn, Cd, In or tetravalent Sn in r²SCAN is often half the real one."], "caution": "Some of these results are doubtful; see the notes after them.", "structure": {"cell": {"a": 4.76, "c": 3.201}, "sites": [["Sn", "2a", 0, 0, 0], ["O", "4f", 0.3059, 0.3059, 0]], "relaxed_in": "r²SCAN", "starting_structure": "a measured one from the Crystallography Open Database"}, "values": {"stable_charges": null, "transition_levels": null, "formation_energy_with_fermi_level_at_valence_band_top_eV": null, "formation_energy_with_fermi_level_in_mid_gap_eV": null}, "ground_state": {"method": "r²SCAN", "program": "our DFT code", "energy_above_hull_meV_per_atom": 0, "magnetic_order": "none"}, "notes_on_the_results": {"notes": ["The band edges are HSE06's, by our DFT code, 2.8 eV apart. Aligned by the mean electrostatic potential, HSE06's valence-band top lies 0.90 eV below r²SCAN's, and its conduction-band bottom 0.15 eV above r²SCAN's, whose gap is 1.80 eV with the supercell's settings. These values leave out spin–orbit coupling, which hardly changes the ground state's gap. Unless it is said below, a deep level stays put while those edges move, so its depth changes by that edge's shift.", "The defect's levels aren't settled, since at a charge of +2 a run didn't finish or didn't settle.", "The study goes on without counting those runs of the defect, so none of the numbers below is settled. As the Fermi level rises through the gap, the defect's charge goes from 0 to −1, then −2. (0/−1) isn't settled: it comes out 0.13 eV above the valence-band top and 2.71 eV below the conduction-band bottom, but would move towards the trapped hole's level by as much as that one is too deep. The crossing (0/−2) doesn't depend on that, and lies 0.79 eV above the valence-band top. (−1/−2) lies 1.45 eV above the valence-band top and 1.39 eV below the conduction-band bottom: its hole traps itself on a single O (one with 2 Sn and 1 Sr neighbours). That comes from the closed shell's own orbital, counted from the band edge, which avoids the self-interaction that spreads such a carrier. This level moves with that edge, so HSE06's shift is no part of its depth.", "At a charge of −2, it has 6 O at 2.27 to 2.35 Å, where Sn had 6 O at 2.06 Å. At a charge of 0, it has 6 O at 2.23 to 2.50 Å, where Sn had 6 O at 2.06 Å, and lies 0.5 Å off the site, and one O atom has moved 1.1 Å off its site, and two O have formed a bond of 1.50 Å. At a charge of −1 the defect has the trapped hole. 81% of its orbital is on one O. The O's 2 bonds to Sn, of 1.97 Å, lengthen by 0.10 Å, and its bond to Sr, of 2.34 Å, lengthens by 0.12 Å.", "Formation energy, not settled: 5.66 eV with the Fermi level in mid-gap (6.95 eV at the valence-band top and 2.85 eV at the conduction-band bottom), under the conditions of growth that favour the defect most, with chemical potentials, counted from the elements at 0 K, of −5.70 eV for Sr and −3.41 eV for Sn, in equilibrium with O₂ gas at 1000 K and 1 bar and solid SrSnO₃ from the Materials Project.", "At a charge of −1 the defect can capture an electron from the conduction-band bottom, which frees 1.39 eV. Its luminescence isn't settled, since its levels aren't, so these numbers are only for information. The atoms then move, by 2.5 amu^½ Å in mass-weighted distance, and give 1.05 eV to phonons, so the emission peaks at 0.34 eV. Of that relaxation, 0.33 eV is the correction for the cell's size, mostly for the ions' polarisation beyond it. The motion and its forces are only those within the cell. By the forces that set off that motion, the phonons' mean energy is 51 meV, and so the Huang–Rhys factor is 21. That makes the band 0.54 eV wide at half its height in the cold, and 0.63 eV at 300 K. The two states' parabolas cross 0.03 eV up, which is the classical barrier to capture without light. Any error in HSE06's gap passes into these energies.", "At a charge of +2 and 0 at least one starting structure didn't settle, or rearranged the whole cell, and is left out.", "These further numbers aren't settled. A state at a charge of +1 isn't counted, since this method can't put a further, loosely held hole on the same footing as the trapped first one. If it is counted, then by r²SCAN's own states, at +2, +1, 0, −1 and −2, without the trapped one, (+1/0) lies 0.00 eV above the valence-band top. A carrier in a wide orbital is counted from its band edge there, and moves with it from r²SCAN to HSE06. The energy of so spread a hole depends on the cell. At its one k-point, the perfect crystal's highest filled level lies 0.15 eV below the valence-band top.", "No functional gave this defect settled charges or levels, so there are none to compare.", "Across a series of dopants on Sn's site in this crystal, r²SCAN, HSE06 and DD-RSH-CAM only partly agree on the trend of the levels that all three give as values. Among 12 dopants, 15 pairs of those levels have the same charges and lie at least 5% of the gap apart in some functional, and all three put 10 of these pairs in the same order. That leaves out any level that one of them doesn't settle, on which they may agree less. On whether a dopant can turn positive, negative, both or neither anywhere in the gap, they agree for 8 of the 12 whose stable charges all three give."]}, "run_times": {"this_property": ["Our DFT code, r²SCAN single point (6 atoms, 175 k-points): 2 s on 4 vCPUs (AMD EPYC).", "Our DFT code, HSE06 single point (6 atoms, 175 k-points): 9 s on 16 vCPUs (AMD EPYC).", "Our DFT code, r²SCAN single point with band energies (6 atoms, 250 k-points, bands at 4 k-points): 5 s on 4 vCPUs (AMD EPYC).", "Our DFT code, r²SCAN DFPT Γ-point phonons, permittivity and Born charges with their ground state (6 atoms, 192 k-points, further k-points of its own for the field's response): 4 s on one H100 GPU.", "pydefect, finite-size charge corrections, 22 runs: 2 to 6 s each on 4 vCPUs (AMD EPYC), summing to 60 s.", "Its runs, timed or not, include those on the perfect crystal, and any on an element, but not those behind its hull of competing phases."]}}